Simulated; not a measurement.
{"formula": "Ti5CoZn4", "space_group": "P4/mmm", "property": "optical response and colour of a metal", "method": {"name": "r²SCAN", "program": "dft", "known_error": "In our tests on 21 metals, its reflectance near 633 nm missed the measured one by 4 percentage points in the median, but by 19 to 28 in copper, TiN and AuAl₂, and in an earlier test by 38 in VN."}, "notes": ["The spectrum is that of independent particles, without local fields or spin–orbit coupling. The free electrons' damping isn't calculated, but taken as 0.1 eV. The transitions between bands are smeared by 0.1 eV, and their lifetimes, which would smooth peaks and dips, are left out.", "A reflectance is a flat surface's at normal incidence, and the colour is that of its mirror reflection in daylight. They and ε are means over polarisations. The film is free-standing and has that mean ε, and the sunlight is AM1.5G. The sphere is far smaller than the wavelength, and a value for a range is a mean over photon energy.", "These are the figures of the magnetic order that is given, and can change much with that order. The plasma energy and colour can be far off if the moments are false.", "The lowest plasmon is taken as the first energy at which ε₁ rises through zero with an ε₂ under 2, or under 5 if that zero is sharp. The strongest peak of energy loss can lie far higher. Over 8 eV ε₁ often grazes zero, so the plasmon can be many eV wide, and another zero could have counted. Its energy hasn't been tested against measurement.", "The remaining notes are on the crystal's structure and ground state.", "r²SCAN puts the magnetic metals Cr, Fe and Co too low in energy beside many of their compounds, so one that has been made can seem unstable, most of all where that element is among its competing phases.", "r²SCAN can give a metal moments that are too large, or that the real one lacks, and can choose the wrong order."], "structure": {"cell": {"a": 2.975, "c": 17.002}, "sites": [["Ti", "1a", 0, 0, 0], ["Ti", "2g", 0, 0, 0.2087], ["Ti", "2g", 0, 0, 0.4129], ["Co", "1d", 0.5, 0.5, 0.5], ["Zn", "2h", 0.5, 0.5, 0.1045], ["Zn", "2h", 0.5, 0.5, 0.3118]], "relaxed_in": "r²SCAN", "starting_structure": "a calculated one from the Alexandria database"}, "values": {"unscreened_plasma_energy_of_free_electrons_eV": 2.93, "least_unscreened_plasma_energy_over_polarisations_eV": 1.55, "polarisation_of_plasmon_and_onset": "across c", "lowest_plasmon_eV": 14.87, "interband_onset_eV": null, "reflectance_percent": {"450 nm": 50, "550 nm": 50, "633 nm": 52, "650 nm": 53}, "permittivity_at_633_nm": {"ε1": 2.0, "ε2": 20}, "interband_ε2": {"0.5 eV": 37, "0.75 eV": 35, "1 eV": 32, "1.25 eV": 28, "1.5 eV": 28, "2 eV": 19, "3 eV": 15, "5 eV": 6.4}, "colour_CIELAB": {"L*": 76, "a*": 1, "b*": 1, "C*": 1}, "sunlight_absorbed_by_an_opaque_piece_percent": 46, "daylight_through_a_10_nm_film_percent": 24, "width_of_hyperbolic_range_eV": 0.0, "absorption_of_a_small_sphere_in_water_um2_per_um3": {"400 to 700 nm": 14, "700 to 1350 nm": 4.8}, "mean_interband_ε2_from_800_to_2500_nm": 32}, "ground_state": {"method": "r²SCAN", "program": "dft", "energy_above_hull_meV_per_atom": 28, "magnetic_order": "ferrimagnetic"}, "notes_on_the_results": {"notes": ["The free electrons' plasma energy is 2.93 eV (3.4 across c and 1.5 along c). The plasmon is given for light polarised across c, where the crystal conducts best. That polarisation's ε₁ first rises through zero at 0.52 eV, but with an ε₂ of 40 that is too damped to count as a plasmon. The lowest zero that is sharp, or has little loss, is the plasmon at 14.87 eV.", "Up to 8 eV, the mean ε₂ of the transitions between bands has a local peak of 11 at 6.5 eV. For light polarised across c, the ε₂ of the transitions between bands is already over 1 at 0.3 eV, the lowest energy that is looked at, so no onset is given. A clear window, in which it stays under 1 just above the plasmon, is looked for only where the plasmon lies under 5 eV.", "At 633 nm, by axis, ε is 4.3 + 20i across c and −2.5 + 20i along c. Depending on the polarisation, it reflects 50% across c and 56% along c, a contrast of 6 points.", "Between 0.5 and 5 eV, a small sphere of it in water absorbs with its most prominent peak at 4.59 eV, where its cross-section for each volume is 66 μm² per μm³ and ε is −1.3 + 5.9i for the polarisation that absorbs most. The sphere's plasmon needs ε₁ near −3.5 and a small ε₂.", "From 2.86 eV to 3.67 eV, ε₁ is negative for one polarisation and positive for another, and that is the widest of several such stretches. But to count as hyperbolic it has to be larger in size than ε₂ in both, and no such range is 0.05 eV wide. Within that stretch it comes nearest at 3.12 eV, where ε is −1.3 + 15i across c and 0.74 + 12i along c."]}, "run_times": {"this_property": ["r²SCAN single point with independent-particle optics (10 atoms, 576 k-points, 288-point k-mesh for the optics, 142 bands, k·p interpolation between the k-points, spin-polarised): 4.7 min on 4 vCPUs (AMD EPYC)."]}}